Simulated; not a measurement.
{"formula": "Sr3Fe3NbSi2O14", "space_group": "P321", "property": "lattice thermal conductivity", "of": {"temperature_K": 300}, "method": {"name": "the phonons' Boltzmann equation with three-phonon, four-phonon and isotope scattering but none by spins, and wave-like tunnelling between branches, on forces from r²SCAN+U", "program": "The DFT code, phono3py 4.13 and FourPhonon 1.3, with our own scripts for the force constants", "known_error": "In our test of r²SCAN near 300 K on 7 crystals with such strongly damped phonons, it was typically a factor of 1.4 from the measured value, and mostly too low. None of those was a metal or a magnet, or held hydrogen."}, "notes": ["The crystal is taken as perfectly ordered, and any mixing of its elements on one kind of site, as in a solid solution, would usually lower the conductivity, and greatly if their masses differ widely.", "The conductivity is a mean over directions, for the perfect lattice as it is at 0 K, whether or not that survives to this temperature.", "The force constants were fitted to the forces in 62 randomly displaced supercells, with Born charges found by perturbation theory with PBEsol+U, on the crystal as relaxed in that, with a U of 3.5 eV on Fe.", "The strongest bonds set the cubic forces' share, which says little of a loosely held atom.", "The carriers' medians are weighted by the heat that each mode carries, and that of the free path needn't be the product of the other two. These medians follow whichever modes still carry the heat, so more scattering can raise them.", "Branches are counted from the lowest at each wavevector.", "The phonons' mesh has 225 wavevectors, and a listed mode's share of the heat is that of all its equivalent wavevectors together. The modes nearest Γ also stand for the longer waves that the mesh misses, so their shares, and those of the lowest frequencies, depend on the mesh. The four-phonon rates are sampled at random, so the lifetime and share of a mode that is scattered mostly that way can be far off.", "Tunnelling between branches is in the conductivity, and is left out of the shares of the heat and of the medians.", "The grains' walls are taken to scatter every phonon. The values by axis within one grain have the bulk crystal's tunnelling.", "An element's sites are numbered in the order in which the structure lists them.", "The heat capacity and the diffusivity too are the vibrations' alone.", "Wavevectors q are in the reciprocal axes of the conventional cell.", "The remaining notes are on the crystal's structure and ground state.", "In our tests on oxides, the gap in r²SCAN with a U missed measured ones by 0.5 eV on average, and was about as often too wide as too narrow.", "r²SCAN+U can choose the wrong magnetic order, or give one to a crystal that really has none."], "caution": "Some of these results are doubtful; see the notes after them.", "structure": {"cell": {"a": 8.321, "c": 5.141}, "sites": [["Sr", "3e", 0.4302, 0, 0], ["Fe", "3f", 0.7519, 0, 0.5], ["Nb", "1a", 0, 0, 0], ["Si", "2d", "1/3", "2/3", 0.4605], ["O", "2d", "1/3", "2/3", 0.7718], ["O", "6g", 0.0842, 0.2188, 0.7689], ["O", "6g", 0.1669, 0.6923, 0.3289]], "relaxed_in": "r²SCAN+U (U = 2.5 eV on Fe)", "starting_structure": "a calculated one from the Materials Cloud three-dimensional crystals database, as copied in the data set Massive Atomic Diversity"}, "values": {"conductivity_W_per_m_K": 1.3, "conductivity_by_axis_W_per_m_K": {"a": 1.1, "b": 1.1, "c": 1.7}, "isotopically_pure_conductivity_W_per_m_K": 1.3, "conductivity_in_100_nm_grains_W_per_m_K": 1.3, "conductivity_by_axis_within_one_100_nm_grain_W_per_m_K": {"a": 1.1, "b": 1.1, "c": 1.6}, "frequency_below_which_heat_is_carried_in_100_nm_grains_cm-1": {"50%": 77, "90%": 315}, "percent_of_heat_by_the_lowest_three_branches_in_100_nm_grains": 44, "lattice_thermal_diffusivity_mm2_per_s": 0.58, "isochoric_heat_capacity_MJ_per_m3_K": 2.28, "heat_carriers": {"median_free_path_nm": 2.2, "median_speed_km_per_s": 2.0, "median_lifetime_ps": 1.2, "percent_of_heat_capacity_that_carries_half_the_heat": 2.5}, "frequency_below_which_heat_is_carried_cm-1": {"50%": 68, "90%": 307}, "percent_of_heat_by_frequency_cm-1": {"0 to 100": 60, "100 to 200": 19, "200 to 300": 11, "300 to 400": 3, "400 to 500": 1, "500 to 600": 3, "over 600": 3}, "percent_of_heat_by_branch": {"1": 18, "2": 20, "3": 10, "4": 6, "5": 2, "6": 2, "7 to 69": 42}, "modes_that_carry_the_most_heat": [{"branch": 2, "at": "q = (1/5, 0, 0)", "equivalent_wavevectors": 6, "frequency_cm-1": 27, "speed_km_per_s": 2.7, "lifetime_ps": 6.2, "percent_of_heat": 4.6}, {"branch": 1, "at": "q = (1/5, 0, 0)", "equivalent_wavevectors": 6, "frequency_cm-1": 24, "speed_km_per_s": 2.6, "lifetime_ps": 5.7, "percent_of_heat": 3.8}, {"branch": 1, "at": "q = (0, 0, 1/9)", "equivalent_wavevectors": 2, "frequency_cm-1": 19, "speed_km_per_s": 3.2, "lifetime_ps": 12, "percent_of_heat": 3.2}, {"branch": 3, "at": "q = (0, 0, 1/9)", "equivalent_wavevectors": 2, "frequency_cm-1": 46, "speed_km_per_s": 5.8, "lifetime_ps": 3.5, "percent_of_heat": 3.1}, {"branch": 4, "at": "q = (0, 1/5, 1/9)", "equivalent_wavevectors": 6, "frequency_cm-1": 67, "speed_km_per_s": 4.8, "lifetime_ps": 1.6, "percent_of_heat": 3.0}, {"branch": 3, "at": "q = (1/5, 0, 0)", "equivalent_wavevectors": 6, "frequency_cm-1": 47, "speed_km_per_s": 4.0, "lifetime_ps": 1.8, "percent_of_heat": 2.9}, {"branch": 2, "at": "q = (1/5, 0, 1/9)", "equivalent_wavevectors": 6, "frequency_cm-1": 36, "speed_km_per_s": 3.0, "lifetime_ps": 4.0, "percent_of_heat": 2.8}, {"branch": 1, "at": "q = (1/5, 0, 1/9)", "equivalent_wavevectors": 6, "frequency_cm-1": 35, "speed_km_per_s": 2.5, "lifetime_ps": 4.4, "percent_of_heat": 2.2}], "heat_capacity_weighted_anharmonic_linewidth_percent_of_frequency": 4.7, "cubic_forces_at_classical_thermal_displacements_percent_of_harmonic": 16, "four_phonon_percent_of_heat_carrying_phonons_scattering": 18, "tunnelling_percent_of_conductivity": 46}, "ground_state": {"method": "r²SCAN+U", "program": "dft", "energy_above_hull_meV_per_atom": 13, "magnetic_order": "ferrimagnetic", "kind_of_order_is_decided_in_this_method": false}, "notes_on_the_results": {"notes": ["The forces are those of the ferrimagnetic state that was calculated, at 0 K. Its spins then have less symmetry than the crystal, so the fit averages the force constants over their domains, and misses the harmonic forces by 0.3%. Heat that the spins carry is left out, and so is their scattering of phonons. That scattering would lower the lattice's part, above all where the spins are disordered. In our test at 300 K, MnF₂, MnO and MnTe, and NiO and Fe₂O₃ with a U, came out at 0.7 to 1.4 times their measured conductivities, but Cr₂O₃ at 3.4 times.", "The conductivity would be 15% higher without four-phonon scattering, and unchanged in the relaxation-time approximation.", "Our own correction for the longest sound waves, which phono3py's mesh samples poorly, gives 7% of the conductivity.", "Tunnelling isn't calculated again for the mean values without four-phonon scattering, with one isotope of each element and in grains, but is held at 0.61 W/(m K).", "By the fitted force constants, the lowest optical mode at Γ is 45 cm⁻¹, with 78% of its kinetic energy on O (48% on O2 and 29% on O3) and 18% on Sr; and the lowest mode of the waves that double the cell, at M, is 45 cm⁻¹, with 62% of its kinetic energy on O (58% on O2), 18% on Nb and 11% on Fe.", "At 300 K its phonons are strongly damped. Heat then also shifts their frequencies, which is left out, and can change the value by a third or more.", "A separate calculation of its harmonic spectrum, by frozen waves, found no imaginary mode at its own wavevectors.", "The remaining notes are on the crystal's structure and ground state.", "The magnetic order is undecided, since most of the net moment is that of Fe spins, alone or in chains or layers, on which the other spins' couplings largely cancel, and no order was obtained that differs only in that these alternate.", "A non-collinear magnetic order, of which none was calculated, is likely to be lower.", "In its magnetic order, a distortion shifts atoms by up to 0.02 Å, which is averaged out in the structure that is given."]}, "run_times": {"this_property": ["Drawing of randomly displaced supercells: 2 s on 4 vCPUs (Intel Xeon).", "r²SCAN+U single point, 66 runs (spin-polarised): from 17 s (92 atoms, 2 k-points) to 71 s (115 atoms, 2×2×2 k-mesh) on 16 vCPUs (AMD EPYC), summing to 37 min.", "PBEsol+U single point (23 atoms, 32 k-points, spin-polarised): 29 s on 4 vCPUs (AMD EPYC).", "PBEsol+U single point (23 atoms, 120 k-points, spin-polarised): 28 s on 16 vCPUs (AMD EPYC).", "PBEsol+U relaxation (23 atoms, 32 k-points, spin-polarised, 6 steps): 19 s on 16 vCPUs (AMD EPYC).", "PBEsol+U single point with band energies, 2 runs (23 atoms, 120 k-points, spin-polarised): 29 s (bands at 33 k-points) and 49 s (bands at 89 k-points) on 16 vCPUs (AMD EPYC).", "PBEsol+U DFPT permittivity and Born charges with their ground state (23 atoms, 48 k-points, 360-point k-mesh for the field's response in a reduced basis, spin-polarised): 9.3 min on 32 vCPUs (AMD EPYC).", "phono3py and FourPhonon, phonon Boltzmann transport with three-phonon scattering and randomly sampled four-phonon processes, after a fit of force constants to given forces (23 atoms, 225 three-phonon q-points): 2.5 min on 16 vCPUs (AMD EPYC).", "Together these used 16 vCPU-hours."]}}